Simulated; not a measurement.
{"formula": "InCrF6", "space_group": "R-3", "property": "refractive index and optical absorption", "method": {"name": "r²SCAN+U by independent particles, moved to HSE06's gap, without excitons, local fields, phonons or spin–orbit coupling", "program": "dft", "known_error": "We have no test on magnets, and in our tests on 54 other crystals with direct gaps over 1.2 eV, it missed the refractive index measured below the gap by 3% on average."}, "notes": ["In a magnet one shift for all transitions is crude, and those within an ion's own shell, which colour many such crystals, are missing.", "Spin–orbit coupling, which is left out, may change the gap and this spectrum.", "The onsets share the error of HSE06's gap. In our tests on 44 magnetic insulators of 3d metals, HSE06 missed the measured gap, mostly an edge of absorption, by 0.7 eV on average, and was usually too wide.", "Coordinates of k are in the reciprocal axes of the conventional cell.", "The remaining notes are on the crystal's structure and ground state.", "In our tests on five chlorides and bromides, the gap in r²SCAN with a U was up to 1.5 eV too narrow. We have tested no fluoride, whose gap may be several eV too narrow.", "r²SCAN+U can choose the wrong magnetic order, or give one to a crystal that really has none."], "caution": "The crystal's structure or ground state is in some doubt; see the notes after the results.", "values": {"refractive_index_at_long_wavelengths": 1.52, "electronic_permittivity": 2.31, "refractive_index_at_589_nm": 1.53, "refractive_index_at_589_nm_by_polarisation": {"across c": 1.53, "along c": 1.54}, "birefringence_at_long_wavelengths": 0.006, "birefringence_at_589_nm": 0.006, "abbe_number": 65, "onset_of_direct_absorption_at_1_per_μm_eV": 5.47, "onset_above_band_gap_eV": 0.29, "onset_of_direct_absorption_at_10_per_μm_eV": 7.93, "direct_absorption_at_589_nm_per_μm": 0, "efficiency_of_an_ideal_solar_cell_0.5_μm_thick_by_direct_absorption_percent": 0.0}, "structure": {"cell": {"a": 5.101, "c": 13.919}, "sites": [["In", "3a", 0, 0, 0], ["Cr", "3b", 0, 0, 0.5], ["F", "18f", 0.0171, 0.3747, 0.2466]], "relaxed_in": "r²SCAN+U (U = 1 eV on Cr)", "starting_structure": "a calculated one, made by putting other elements into a structure from the Materials Project or the Crystallography Open Database and relaxing it with the learned potential PET-OMat"}, "ground_state": {"method": "r²SCAN+U", "program": "dft", "energy_above_hull_meV_per_atom": 0, "magnetic_order": "ferromagnetic", "kind_of_order_is_decided_in_this_method": false}, "notes_on_the_results": {"notes": ["Every transition is moved up by 1.65 eV, which makes the least direct gap 5.18 eV, as in HSE06. That is also its band gap.", "The transition across r²SCAN+U's least direct gap, at the zone-boundary point k = (0, 0.5, 1), is forbidden or nearly so: its Kane energy 2|p|²/m is under 0.01 eV. No transition at that point up to 3.0 eV higher has a mean Kane energy of 1 eV.", "The polarisations' onsets lie close together: their spread, from where one reaches 1 per μm to where all do, is 0.02 eV.", "Up to 12 eV, the mean ε₂, smoothed, has peaks of 0.18 at 5.7 eV, 3.5 at 9.4 eV and 2.0 at 11.0 eV.", "The remaining notes are on the crystal's structure and ground state.", "The magnetic order is undecided, since the lowest states are too close to rank with confidence.", "The gap depends on the order: in r²SCAN+U and on the same k-points, another state, with opposed spins and no net moment, has a gap that is 0.21 eV wider."]}, "run_times": {"this_property": ["HSE06 single point (8 atoms, 4×4×4 k-mesh, spin-polarised): 12 s on 16 vCPUs (AMD EPYC).", "r²SCAN+U single point with independent-particle optics (8 atoms, 8×8×8 k-mesh, 29 empty bands, spin-polarised): 9.7 min on 4 vCPUs (AMD EPYC).", "r²SCAN+U single point with independent-particle optics (8 atoms, 8×8×8 k-mesh, 1 k-point for the optics, 20 empty bands, spin-polarised): 16 s on 16 vCPUs (AMD EPYC).", "Together these used 46 vCPU-minutes."]}}